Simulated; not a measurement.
{"step": "Ta(C2H4)(CH3)3Cl* → Ta(CH3)3Cl* + C2H4*", "face": "Al₃Ta(110)", "about": "Part of a network of reactions for the thermal atomic layer deposition of Al3Ta on itself. The slab was cut from the crystal at rev-vdW-DF2's lattice (a = 3.846, c = 8.550 Å), and is 8.1 Å thick, with its lowest 57% of atoms held and Al outermost. In rev-vdW-DF2 it had the lowest surface energy of 23 endings of 9 low-index faces that aren't polar, each in its smallest cell, at chemical potentials midway between those of the film's equilibria with its two neighbouring solids. In rev-vdW-DF2's tests of this slab with Cl, CO and an adatom, a finer k-mesh than the energies' moved an energy of adsorption by up to 0.01 eV (0.7%), a wider cell (where the site was the same) by 0.01 eV (0.6%), and more held layers by 0.04 eV (2.3%), where the percentages are of those energies' mean size.", "method": "Plane-wave PAW DFT in our DFT code. rev-vdW-DF2 made the structures and vibrations, from starts that learned potentials proposed, and r²SCAN+rVV10, optB88-vdW and RPBE are single points on those structures. optB88-vdW is close kin to rev-vdW-DF2, so their agreement shows little, and RPBE has no dispersion, so it binds large fragments too weakly. A star marks what is adsorbed. Each fragment is alone in its cell on a clean face, where a film that grows is crowded and rough. Energies are electronic, with no zero-point energy unless they say so. The slab is Al66Ta18, with its lowest 48 atoms held, in a cell of 1.40 nm² by 25 Å, with a dipole correction. Its k-mesh is 2×2 shifted for structures and 3×3 for energies, which are extrapolated from a Gaussian smearing of 0.2 eV. Each energy had a search for lower electronic states. rev-vdW-DF2's also tested for a magnet, and the other methods have spin only where it found one. Wavenumbers are with the slab held still, so by the reduced mass the stretch of a bond to one of its atoms is too low, by up to about half where that atom is much the lighter. Reactants and products are each at their lowest found, and apart, from runs that aren't among those timed here. Atoms count as bonded within 1.22 times the sum of their covalent radii plus 0.1 Å, and hollows of different stacking aren't told apart.", "search": "The learned potential PET-MAD began 32 scans, and refined the lowest. Another learned potential climbed from 32 copies of the lowest tops. DFT tried 2 of the lowest paths, and a lower one may exist. Moves between sites and conformers are taken to be faster than the step. One calculator jumped between all these structures, which is the likely cause of any warning on its trajectory's energy.", "known_errors": ["Against 15 barriers of small molecules on Ru, Rh, Ir and NiAl, derived from measurements (three are those of functionals that match molecular beams, one of them RPBE), the mean absolute error was 0.41 eV (46% of the mean size) in rev-vdW-DF2, 0.50 (55%) in r²SCAN+rVV10, 0.35 (39%) in optB88-vdW and 0.16 (18%) in RPBE. On average rev-vdW-DF2 put the 7 from the gas 0.56 eV (77%) too low, the 5 splittings on the surface 0.29 eV (31%) too low and the 3 recombinations 0.28 eV (22%) too high. In rev-vdW-DF2, 29 differences between them of over 0.2 eV (0.87 on average) were 58% off, and 86% had the right sign. So rev-vdW-DF2 missed our pass mark (0.2 eV and 25%, with differences under 50% off and 85% right in sign). RPBE met it. Trends between faces are barely tested. No measured case had a halogen, a precursor or a large ligand, or was on Mo or a silicide.", "In all 26 whole reactions that were checked against tabulated enthalpies (of metal halides, carbonyls and RuO₄), all four methods put the way from the gaseous precursor to the film too far uphill, by a mean 1.6 to 1.9 eV a molecule (47% to 57% of the mean size). Their spread doesn't show this error, and how it's shared among the steps is unknown.", "A random 162 steps were searched again on PET-MAD alone, about three times as hard and from another seed. In rev-vdW-DF2 its top was over 0.1 eV lower (about 14% of a typical barrier) in 24, and that much higher in 11. Only 10 of the lower ones were converged saddles that lead to the products, and those were at most 0.5 eV lower.", "As a test of the program alone, VASP made r²SCAN+rVV10 single points on the same structures for 1099 steps of smaller fragments without spin. Its barriers differed from our DFT code's by a mean 0.004 eV (0.6% of their mean size), and by at most 0.03."], "outcome": "The top is a saddle that was converged on DFT's forces, with a negative curvature along its mode. DFT relaxations from its two sides gave the structures before and after it. Those could stop at 0.05 eV/Å, so either may be a shelf and no true minimum.", "top_above_the_reactants_eV": {"r²SCAN+rVV10": 1.61, "optB88-vdW": 1.39, "RPBE": 1.25}, "reaction_energy_eV": {"rev-vdW-DF2": -0.56, "r²SCAN+rVV10": -0.39, "optB88-vdW": -0.6, "RPBE": -0.72, "range": "0.33 eV, 58% of their mean size (0.21 eV without RPBE)", "signs": "agree"}, "rates": {"about": "By transition-state theory, at kT/h over the highest in free energy of the top and the two sides, with no tunnelling, diffusion or count of equivalent paths. Where two fragments meet, a constant is per site, and is to be multiplied by both coverages. The adsorbate's atoms vibrate harmonically on a rigid slab, with imaginary modes and those under 50 cm⁻¹ raised to that, which understates the entropy of what is loosely bound.", "°C": [200, 300, 400], "forward": {"rev-vdW-DF2_zero_point_change_to_the_top_eV": -0.02, "rev-vdW-DF2_prefactor_over_the_top_at_300_°C_per_s": "3.1e+14", "log10_rate_constant_per_s": {"rev-vdW-DF2": [-1.0, 1.8, 3.8], "r²SCAN+rVV10": [-2.6, 0.5, 2.7], "optB88-vdW": [-0.2, 2.5, 4.4], "RPBE": [1.3, 3.7, 5.4], "range": [3.9, 3.2, 2.7], "range_without_RPBE": [2.4, 2.0, 1.7]}}, "backward": {"rev-vdW-DF2_zero_point_change_to_the_top_eV": 0.05, "rev-vdW-DF2_prefactor_over_the_top_at_300_°C_per_s": "6.3e+13", "log10_rate_constant_per_s": {"rev-vdW-DF2": [-8.5, -4.5, -1.7], "r²SCAN+rVV10": [-8.2, -4.3, -1.6], "optB88-vdW": [-8.0, -4.1, -1.4], "RPBE": [-7.8, -4.0, -1.3], "range": [0.7, 0.5, 0.4], "range_without_RPBE": [0.5, 0.4, 0.3]}}}, "in_rev-vdW-DF2": {"apart": {"Ta(C2H4)(CH3)3Cl*": "Ta to 4 Al and 1 Ta; C to 1 Al (×3); Cl to 1 Al", "Ta(CH3)3Cl*": "Ta to 4 Al and 1 Ta; C to 1 Al (×3); Cl to 1 Al", "C2H4*": "C to 1 Al (×2)"}, "along_the_path": {"before": {"eV_against_the_top_on_the_structures_mesh": -1.44, "parting_Ta1–C2_Å": 2.18, "bonded": "Ta to 4 Al and 1 Ta; C to 1 Al (×3); Cl to 1 Al"}, "top": {"eV_against_the_top_on_the_structures_mesh": 0.0, "parting_Ta1–C2_Å": 3.39, "bonded": "Ta to 4 Al and 1 Ta; C to 1 Al (×2); Cl to 1 Al"}, "after": {"eV_against_the_top_on_the_structures_mesh": -1.65, "parting_Ta1–C2_Å": 6.05, "bonded": "Ta to 4 Al and 1 Ta; C to 1 Al (×3); Cl to 1 Al"}}, "at_the_top": {"bonds_to_the_slab_Å": {"Ta1–Al(s)": [2.79, 2.85, 2.9, 3.16], "Ta1–Ta(s)": [2.86], "C8–Al(s)": [2.13], "C16–Al(s)": [2.1], "Cl20–Al(s)": [2.35]}, "own_bonds_Å": {"C2–C5": 1.34, "Ta1–C8": 2.49, "Ta1–C12": 2.29, "Ta1–C16": 2.6, "Ta1–Cl20": 2.6}, "bader_charge_e": -1.55, "bader_charges_e": {"Ta1": 1.08, "C2": -0.08, "C5": -0.08, "C8": -0.73, "C12": -0.38, "C16": -0.72, "Cl20": -0.76}, "work_function_eV": {"clean": 4.01, "with_it": 4.09}, "d_band_centre_of_the_bonded_atoms_when_clean_eV": 0.47, "largest_move_of_a_slab_atom_Å": 0.23, "wavenumbers_cm-1": "110i 52 55 78 89 95 111 122 131 146 151 169 176 202 219 224 241 269 294 310 323 395 417 426 511 610 631 640 672 691 794 920 928 989 1160 1182 1192 1230 1318 1366 1375 1384 1400 1408 1420 1424 1590 2805 2856 2934 2978 2992 3005 3008 3019 3031 3061 3063 3107 3144", "structure_Å": "Ta1 0.00 0.00 1.57; C2 3.02 -0.36 3.07; H3 3.78 0.07 2.41; H4 2.54 0.30 3.80; C5 2.72 -1.67 3.04; H6 3.26 -2.37 2.40; H7 2.00 -2.12 3.72; C8 0.89 2.22 2.25; H9 1.78 1.98 2.86; H10 0.02 2.38 2.90; H11 1.11 3.26 1.89; C12 -0.08 -0.05 3.85; H13 0.48 -0.91 4.24; H14 0.32 0.86 4.33; H15 -1.12 -0.17 4.21; C16 -1.45 -2.02 2.29; H17 -1.71 -3.08 2.04; H18 -0.62 -2.17 2.99; H19 -2.32 -1.61 2.82; Cl20 -2.21 1.23 2.19; Ta(s) -0.35 0.11 -1.26; Al(s) 1.09 -2.13 0.14; Al(s) -1.76 2.16 0.07; Al(s) -1.65 -1.95 0.20; Al(s) 1.04 2.23 0.13"}}, "run_times": ["a search for a fragment's poses with the learned potential PET-MAD (104 atoms): 1,168 s on 16 vCPUs (AMD EPYC).", "a search for a step's saddles with the learned potential PET-MAD (104 atoms): 1,867 s on 16 vCPUs (Intel Xeon).", "rev-vdW-DF2 search for a saddle and its ends in our DFT code, with the learned potential PET-MAD choosing the steps, 2 runs (104 atoms): 1,375 to 13,876 s each on 16 vCPUs (Intel Xeon).", "rev-vdW-DF2 relaxation of a slab in our DFT code (84 atoms): 35 s on 16 vCPUs (AMD EPYC).", "rev-vdW-DF2 single point on a slab in our DFT code, with a search for lower electronic states, 3 runs (84 to 104 atoms): 18 to 503 s each on 16 vCPUs (AMD EPYC, Intel Xeon).", "r²SCAN+rVV10 single point on a slab in our DFT code, with a search for lower electronic states, 2 runs (84 to 104 atoms): 126 to 712 s each on 16 vCPUs (AMD EPYC, Intel Xeon).", "optB88-vdW single point on a slab in our DFT code, with a search for lower electronic states, 2 runs (84 to 104 atoms): 29 to 61 s each on 16 vCPUs (AMD EPYC).", "RPBE single point on a slab in our DFT code, with a search for lower electronic states, 2 runs (84 to 104 atoms): 28 to 51 s each on 16 vCPUs (AMD EPYC).", "searches for saddles and their ends with a learned potential, and not DFT (104 atoms): 36 s on one shared H100.", "rev-vdW-DF2 force constants of an adsorbate by finite differences in our DFT code, 4 runs (104 atoms): 492 to 1,175 s each on 16 vCPUs (AMD EPYC, Intel Xeon)."]}